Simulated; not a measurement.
{"formula": "Eu", "space_group": "P6_3/mmc", "property": "altermagnetism and spin splitting", "method": {"name": "r²SCAN", "program": "dft", "known_error": "Its classing of a given order agreed with a second analysis for all 137 antiferromagnets in our tests, so it is as sure as the calculated order and structure."}, "notes": ["The remaining notes are on the crystal's structure and ground state.", "r²SCAN puts Eu's filled 4f levels too high, which narrows the gap of a compound of divalent Eu or closes it, and its volume can be 5% too small.", "r²SCAN can choose the wrong magnetic order in a metal."], "caution": "The crystal's structure or ground state is in some doubt; see the notes after the results.", "structure": {"cell": {"a": 3.942, "c": 6.344}, "sites": [["Eu", "2c", "1/3", "2/3", 0.25]], "relaxed_in": "r²SCAN", "starting_structure": "a calculated one from the Materials Project"}, "values": {"is_altermagnet": false, "largest_spin_moment_within_a_sphere_μB": 7.36}, "measured": ["Measured on Eu (phase not stated): ordered moment 5.9 μB (for Eu, 4.2 K, neutron diffraction).", "Measured on Eu (Im-3m): ordered moment 5.9 μB (for Eu, average atomic moment, neutron diffraction).", "Measured on Eu (bcc, Im-3m): ordered moment 5.9 μB (for Eu, helicoidal structure)."], "ground_state": {"method": "r²SCAN", "program": "dft", "energy_above_hull_meV_per_atom": 7, "magnetic_order": "antiferromagnetic"}, "notes_on_the_results": {"notes": ["In the calculated order, spins are opposed in half of the Eu–Eu pairs at 3.90 Å and in none at 3.94 Å. The real crystal's pattern can be another.", "It isn't an altermagnet, since a translation takes one spin's atoms to the other's, which makes the two spins' bands the same at every k-point. None of the orders that were searched is one.", "The remaining notes are on the crystal's structure and ground state.", "In its magnetic order, a distortion shifts atoms by up to 0.08 Å, which is averaged out in the structure that is given.", "r²SCAN puts another form of this element lower, and its energy above the hull is measured from that."]}}